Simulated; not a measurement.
{"formula": "La4PdAu3", "space_group": "Pmm2", "property": "Mössbauer parameters", "of": {"nucleus": "197Au"}, "method": {"name": "r²SCAN", "program": "dft", "known_error": "Those of linear gold(I) were 11 to 38% too small, and those of square-planar gold(III) up to 1.9 mm/s off, most of all where the measured one is near zero."}, "notes": ["Spin–orbit coupling is left out, which can move the gradients at and beside Au. In our tests it moved some heavy elements' by next to nothing, and Bi's in Bi₂Se₃ by over half.", "The line was fitted to shifts from −1.47 to +2.45 mm/s, so one outside that range may be further off."], "structure": {"cell": {"a": 3.987, "b": 4.766, "c": 11.456}, "sites": [["La", "1a", 0, 0, 0], ["La", "1b", 0, 0.5, 0.277], ["La", "1c", 0.5, 0, 0.5118], ["La", "1d", 0.5, 0.5, 0.7757], ["Pd", "1a", 0, 0, 0.7287], ["Au", "1b", 0, 0.5, 0.5563], ["Au", "1c", 0.5, 0, 0.2291], ["Au", "1d", 0.5, 0.5, 0.0528]], "relaxed_in": "r²SCAN", "starting_structure": "a calculated one from the Alexandria database"}, "values": {"sites": {"Au1": {"isomer_shift_mm_per_s": null, "quadrupole_splitting_mm_per_s": 1.74, "Vzz_1e21_V_per_m2": 16.4, "asymmetry": 0.06, "Vzz_axis": "along a"}, "Au2": {"isomer_shift_mm_per_s": null, "quadrupole_splitting_mm_per_s": 2.29, "Vzz_1e21_V_per_m2": 20.4, "asymmetry": 0.61, "Vzz_axis": "along a"}, "Au3": {"isomer_shift_mm_per_s": null, "quadrupole_splitting_mm_per_s": 2.0, "Vzz_1e21_V_per_m2": 18.3, "asymmetry": 0.43, "Vzz_axis": "along a"}}}, "ground_state": {"method": "r²SCAN", "program": "dft", "energy_above_hull_meV_per_atom": 4, "magnetic_order": "none"}, "notes_on_the_results": {"notes": ["The parameters are for atoms at rest. Velocities are for the γ ray of 77.3 keV. The splitting has the sign of eQVzz, for the ground level's tabulated quadrupole moment Q of +547 mb (Stone, IAEA, INDC(NDS)-0833, 2021). A site's number counts its element's sites in the structure's order.", "At Au1 the isomer shift comes out as +7.46 mm/s.", "At Au2 the isomer shift comes out as +7.10 mm/s.", "At Au3 the isomer shift comes out as +7.20 mm/s.", "By Löwdin's projections in the DFT code, Au1's d orbitals hold 9.55 electrons, and dxy + dx²−y² − (dxz + dyz)/2 − dz² is −0.01, with z along the axis of Vzz; Au2's d orbitals hold 9.56 electrons, and dxy + dx²−y² − (dxz + dyz)/2 − dz² is −0.01, with z along the axis of Vzz; Au3's d orbitals hold 9.56 electrons, and dxy + dx²−y² − (dxz + dyz)/2 − dz² is −0.02, with z along the axis of Vzz. These counts move charge from anions to cations, so they compare only between sites with like neighbours, and to about 0.03 electron. A positive imbalance makes Vzz more positive, but uneven p orbitals, which aren't counted, often outweigh it.", "The isomer shift is against a source in Pt, from the density at the nucleus by a straight line that is fitted to the measured shifts of 12 sites. It misses those by nearly a fifth of their range, so the shift isn't given as a value."]}, "run_times": {"this_property": ["r²SCAN single point with electric field gradients (8 atoms, 1,800 k-points): 84 s on 16 vCPUs (Intel Xeon).", "r²SCAN single point with electric field gradients on a coarser k-mesh as a check (8 atoms, 864 k-points): 90 s on 4 vCPUs (Intel Xeon).", "r²SCAN single point (8 atoms, 432 k-points): 59 s on 4 vCPUs (AMD EPYC).", "Together these used 32 vCPU-minutes."]}}